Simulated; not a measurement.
{"formula": "ScZn5", "space_group": "P6/mmm", "property": "Bader charges", "method": {"name": "r²SCAN, with Bader's analysis of the density", "program": "our DFT code", "known_error": "In our tests on over 100 crystals, our DFT code's and VASP's mean charges of an element differed by 0.01 e in the median, and by about 0.3 e at most, in perchlorates, where our DFT code's match a calculation with all the electrons."}, "notes": ["A Bader charge is not an oxidation state: in a salt it's usually smaller, and in an alloy it also counts how the atoms share the space.", "Our own script averages the atoms' charges, and gives any maximum of the density on a bond between two like atoms of a non-metal or metalloid to those atoms.", "Electrons between the atoms, as in an electride, count as an atom's unless the density has a maximum there."], "caution": "The crystal's structure or ground state is in some doubt; see the notes after the results.", "structure": {"cell": {"a": 5.127, "c": 4.113}, "sites": [["Sc", "1a", 0, 0, 0], ["Zn", "2c", "1/3", "2/3", 0], ["Zn", "3g", 0.5, 0, 0.5]], "relaxed_in": "r²SCAN", "starting_structure": "a calculated one from the Open Quantum Materials Database"}, "values": {"mean_charges_e": {"Sc": 1.54, "Zn": -0.31}, "mean_basin_volumes_Å3": {"Sc": 13.0, "Zn": 16.1}}, "ground_state": {"method": "r²SCAN", "program": "our DFT code", "energy_above_hull_meV_per_atom": 24, "magnetic_order": "none"}, "notes_on_the_results": {"notes": ["The remaining notes are on the crystal's structure and ground state.", "Another structure of this formula, one built by analogy with a form of LuZn₅, in space group P6_3/mmc, lies 6 meV per atom below the crystal."]}, "run_times": {"this_property": ["Our DFT code, r²SCAN single point with Bader charges (6 atoms, 1,200 k-points): 31 s on 4 vCPUs (Intel Xeon)."]}}